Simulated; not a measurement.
{"material": "amorphous SiO₂/largely crystalline HfO₂ with an oxide layer of 75% Nb and 25% Ge", "family": "dipole layers between amorphous silica and largely crystalline hafnia", "design": {"dopant": "Ge", "codopant": "Nb", "share": 75}, "added_cations_1e14_per_cm2": {"Ge": 1.81, "Nb": 5.44}, "method": "Learned potentials made this structure. NEP89 quenched the two films, and PET-MAD relaxed them, and then, with every mass set to 25 u, melted the middle of the stack at 5000 K, held it at 3200 K for 4.5 ps, cooled it to 1400 K in 9 ps and then to 100 K, and relaxed it. r²SCAN at 500 eV (PAW, Γ point, dipole correction) then relaxed it for up to 12 steps, towards 0.12 eV/Å. Atoms tagged 0 stayed where the potentials put them, and those tagged 2 moved as one body. The undoped stacks' and crystalline oxides' values were calculated beforehand in the DFT code, with the same PAW files. A threshold shift is the vacuum step of a blank, which is the same stack with a layer of HfO₂, less this stack's.", "check_against_measurements": "This method missed its check: for six elements, differences between mean shifts were 0.32 V off, where 0.25 was allowed and predicting no change gives 0.44. That supports a large change's direction, and not its size. The other quantities are unchecked. No measured shift was compared for Ge. No measured shift was compared for Nb.", "limits": "There is no silicon channel, gate metal or fixed charge, and the layer was put at the interface by hand. The potentials have no explicit long-range electrostatics. PET-MAD's energies favour large dipoles more than r²SCAN's do, so it probably exaggerates differences between layers. The slab's free faces can set its gap. The melt's height is fixed by an assumed volume for each oxide, which the added thickness mostly repeats.", "note": "This is one small glass. Its step scatters from glass to glass by 0.6 to 1.2 V, depending on the layer, so only the mean of many is a prediction. A state's shares are as the DFT code divides it among the atoms, and another division would give other shares.", "zero_of_the_shifts": "The blank only adds HfO₂ to HfO₂, which should shift nothing, yet its vacuum step lies 0.26 ± 0.05 V from that of the stack with no layer, for an unknown cause. So the zero of these shifts is unsure by about that much, and those from the blank were mostly more negative than the measured ones. This layer's mean shift is negative from the blank and positive from the stack with no layer, so the calculation doesn't show which way it moves a threshold.", "threshold_shift_of_all_cells_V": {"mean": -0.16, "standard_error": 0.061, "cells": 126, "mean_from_the_stack_with_no_layer": 0.1}, "r2SCAN": {"vacuum_step_hafnia_less_silica_eV": -0.674, "slab_gap_eV": 2.487, "highest_filled_state_shares": {"Si": 0.01, "O": 0.94, "Hf": 0.03, "Ge": 0.0, "Nb": 0.02}, "lowest_empty_state_shares": {"Si": 0.03, "O": 0.29, "Hf": 0.0, "Ge": 0.0, "Nb": 0.68}, "threshold_shift_V": -0.593, "largest_force_left_eV_per_angstrom": 0.126, "dopants": {"Ge": {"effective_coordination_number": 4.4, "oxygen_bond_angstrom": 1.809, "share_of_its_oxygens_on_Si": 0.38, "share_of_its_oxygens_on_Hf": 0.38}, "Nb": {"effective_coordination_number": 4.62, "oxygen_bond_angstrom": 1.918, "share_of_its_oxygens_on_Si": 0.27, "share_of_its_oxygens_on_Hf": 0.54}}, "Si_O_Si_bridges": 42, "oxygens_on_one_Si": 12, "O_O_bonds": 0}, "structure_from_the_learned_potentials": {"cell_angstrom": [10.5, 10.5, 30.0], "elements": "Si O Si O O O O O O Si O O Si O O O Si O O O Si O O O Si O O O O O Si O Si Si Si Si Si Si O O O O O Si Si O O O Si O O Si O Si Si O O Si O Si O O O O Si O O O O O Si O O O O Hf O O O O Hf O O Hf O Hf Hf O O O O O Hf O Hf O Hf O Hf Hf Hf O Hf O Hf O Hf O Hf O O Hf O O Hf O Hf O O O O O O Hf Hf Hf Hf O O O O Hf O O O O O O O O O Hf O O O O Ge Ge O Nb Nb O Nb O O Nb O Nb O O O O O O O O O Nb O O O", "tags": "110101100111101110000000111110101111000111001001001010011001101110010001122221121222121211112112111212122211222112112211121112211222222211112212111111111111111111111111111", "positions_angstrom": [[4.467, 9.579, 11.451], [3.466, 9.01, 10.335], [9.562, 9.841, 6.639], [9.852, 7.748, 9.781], [8.583, 8.67, 6.031], [10.095, 3.119, 11.943], [10.36, 9.228, 14.74], [3.155, 3.699, 8.194], [9.185, 4.072, 5.934], [2.59, 5.291, 11.35], [3.141, 0.998, 9.864], [1.337, 0.45, 13.443], [8.221, 8.117, 9.676], [2.905, 9.26, 7.927], [3.49, 1.15, 14.835], [7.469, 7.233, 10.788], [2.566, 9.992, 9.391], [1.441, 1.63, 7.63], [7.373, 2.01, 6.114], [2.531, 6.176, 7.644], [7.741, 3.559, 6.565], [5.068, 5.57, 7.924], [2.299, 7.861, 5.704], [6.284, 1.317, 8.385], [2.815, 10.49, 13.9], [1.051, 2.832, 9.83], [8.576, 9.673, 10.152], [3.098, 6.383, 12.388], [7.768, 2.932, 13.143], [8.574, 0.166, 7.656], [10.361, 9.92, 16.236], [7.752, 3.458, 8.221], [4.665, 6.808, 12.531], [6.922, 2.524, 9.301], [7.186, 5.992, 11.788], [8.464, 3.23, 11.733], [7.122, 0.737, 7.129], [2.515, 6.272, 6.027], [0.587, 4.054, 7.65], [5.116, 8.309, 12.119], [5.519, 2.942, 10.136], [3.445, 5.555, 10.029], [2.121, 0.061, 5.726], [1.067, 1.28, 6.061], [10.388, 10.198, 13.456], [4.037, 5.784, 5.55], [10.129, 0.573, 5.727], [0.985, 9.914, 9.802], [3.575, 5.255, 8.478], [0.416, 9.106, 7.151], [8.037, 4.721, 11.255], [7.108, 8.424, 6.73], [10.304, 9.35, 12.08], [5.492, 5.781, 6.364], [1.964, 9.177, 6.601], [4.845, 2.362, 12.931], [7.399, 6.227, 13.364], [1.657, 3.068, 8.366], [7.347, 8.009, 8.29], [0.916, 3.613, 11.208], [5.323, 6.471, 16.408], [6.373, 9.893, 6.571], [4.927, 6.77, 14.098], [0.975, 5.255, 11.124], [10.159, 9.238, 10.47], [0.985, 2.749, 5.352], [1.237, 5.369, 5.478], [7.979, 2.261, 10.507], [6.233, 7.219, 6.098], [6.572, 4.59, 6.038], [0.334, 4.105, 6.049], [3.611, 0.058, 12.456], [1.989, 9.102, 19.776], [2.38, 8.175, 22.828], [0.618, 3.241, 24.643], [4.129, 7.061, 23.114], [5.875, 5.654, 22.629], [0.636, 1.328, 20.906], [2.215, 1.574, 18.751], [7.634, 0.434, 24.58], [5.878, 0.793, 20.264], [4.125, 3.245, 24.641], [0.624, 0.432, 24.586], [4.123, 1.81, 23.116], [4.488, 2.463, 16.495], [0.629, 7.058, 23.121], [9.317, 5.255, 20.514], [7.621, 3.244, 24.639], [7.504, 4.449, 20.668], [0.674, 3.003, 17.337], [9.264, 6.533, 18.934], [4.081, 1.634, 21.062], [9.372, 4.394, 24.216], [9.613, 1.193, 18.866], [5.982, 5.636, 20.574], [2.368, 0.398, 22.631], [9.118, 0.272, 20.553], [5.785, 3.968, 14.853], [2.338, 2.018, 16.604], [2.371, 4.393, 24.216], [2.559, 0.458, 20.448], [5.873, 2.926, 22.821], [0.552, 7.822, 19.018], [4.122, 5.685, 24.582], [0.619, 1.808, 23.114], [4.136, 8.493, 24.643], [7.788, 8.033, 19.308], [0.916, 4.058, 20.357], [5.874, 4.395, 24.21], [7.629, 8.494, 24.64], [5.88, 8.178, 22.819], [3.897, 8.094, 19.344], [0.646, 6.64, 20.919], [9.372, 5.654, 22.635], [2.422, 5.418, 20.493], [8.843, 0.124, 16.27], [9.382, 9.646, 24.212], [9.383, 8.176, 22.827], [6.828, 4.526, 17.786], [2.018, 3.575, 15.238], [5.656, 9.108, 15.495], [0.634, 8.49, 24.648], [4.347, 4.634, 19.854], [5.056, 3.742, 18.058], [8.784, 4.475, 17.111], [7.625, 1.81, 23.11], [5.882, 9.643, 24.211], [7.731, 6.896, 21.032], [4.369, 9.848, 20.105], [5.877, 0.401, 22.629], [7.62, 5.686, 24.588], [7.629, 7.061, 23.115], [4.126, 0.434, 24.584], [2.37, 2.922, 22.831], [9.378, 0.4, 22.624], [2.366, 5.65, 22.633], [5.841, 7.252, 19.262], [3.72, 8.579, 17.399], [3.978, 6.862, 21.035], [7.326, 9.753, 20.211], [0.623, 5.683, 24.593], [2.381, 9.643, 24.216], [7.646, 1.593, 21.035], [9.372, 2.928, 22.822], [5.471, 0.295, 10.978], [8.042, 5.884, 15.871], [8.226, 1.932, 14.534], [5.085, 2.267, 14.794], [2.65, 6.539, 15.709], [4.39, 1.862, 11.19], [1.842, 5.013, 16.402], [9.366, 3.833, 18.987], [0.366, 2.544, 19.113], [6.175, 0.124, 18.008], [2.575, 3.609, 11.708], [6.972, 9.959, 16.576], [3.04, 9.031, 14.512], [6.439, 5.713, 15.044], [9.652, 8.926, 19.953], [5.556, 5.75, 11.692], [1.08, 0.52, 16.249], [8.725, 3.007, 15.787], [0.163, 8.79, 17.342], [5.654, 2.307, 19.091], [9.213, 0.815, 13.596], [0.106, 5.485, 16.806], [6.602, 1.255, 15.013], [4.11, 7.896, 15.748], [2.319, 6.643, 18.893], [7.662, 8.439, 17.348], [2.971, 4.185, 17.668]]}, "structure_after_r2SCAN": {"cell_angstrom": [10.5, 10.5, 30.0], "elements": "Si O Si O O O O O O Si O O Si O O O Si O O O Si O O O Si O O O O O Si O Si Si Si Si Si Si O O O O O Si Si O O O Si O O Si O Si Si O O Si O Si O O O O Si O O O O O Si O O O O Hf O O O O Hf O O Hf O Hf Hf O O O O O Hf O Hf O Hf O Hf Hf Hf O Hf O Hf O Hf O Hf O O Hf O O Hf O Hf O O O O O O Hf Hf Hf Hf O O O O Hf O O O O O O O O O Hf O O O O Ge Ge O Nb Nb O Nb O O Nb O Nb O O O O O O O O O Nb O O O", "tags": "110101100111101110000000111110101111000111001001001010011001101110010001122221121222121211112112111212122211222112112211121112211222222211112212111111111111111111111111111", "positions_angstrom": [[4.55, 9.389, 11.445], [3.527, 8.864, 10.32], [9.562, 9.841, 6.639], [9.892, 7.604, 9.668], [8.583, 8.67, 6.031], [10.203, 2.966, 11.974], [10.487, 9.014, 14.76], [3.155, 3.699, 8.194], [9.185, 4.072, 5.934], [2.705, 5.178, 11.412], [3.183, 0.882, 9.905], [1.434, 0.182, 13.406], [8.259, 7.987, 9.671], [2.905, 9.26, 7.927], [3.562, 1.023, 14.806], [7.58, 7.055, 10.796], [2.614, 9.89, 9.434], [1.441, 1.63, 7.63], [7.373, 2.01, 6.114], [2.531, 6.176, 7.644], [7.741, 3.559, 6.565], [5.068, 5.57, 7.924], [2.299, 7.861, 5.704], [6.284, 1.317, 8.385], [2.927, 10.312, 13.903], [1.074, 2.836, 9.828], [8.657, 9.514, 10.202], [3.284, 6.174, 12.507], [7.817, 2.639, 13.005], [8.574, 0.166, 7.656], [10.496, 9.79, 16.216], [7.752, 3.458, 8.221], [4.852, 6.612, 12.617], [6.983, 2.484, 9.305], [7.332, 5.802, 11.826], [8.583, 3.053, 11.666], [7.122, 0.737, 7.129], [2.515, 6.272, 6.027], [0.587, 4.054, 7.65], [5.196, 8.124, 12.127], [5.632, 2.863, 10.203], [3.455, 5.531, 10.041], [2.121, 0.061, 5.726], [1.067, 1.28, 6.061], [10.497, 9.909, 13.422], [4.037, 5.784, 5.55], [10.129, 0.573, 5.727], [1.036, 9.774, 9.833], [3.575, 5.255, 8.478], [0.416, 9.106, 7.151], [8.171, 4.553, 11.214], [7.108, 8.424, 6.73], [10.429, 9.006, 12.074], [5.492, 5.781, 6.364], [1.964, 9.177, 6.601], [4.942, 2.139, 12.911], [7.56, 5.939, 13.402], [1.657, 3.068, 8.366], [7.347, 8.009, 8.29], [1.01, 3.53, 11.256], [5.564, 6.34, 16.505], [6.373, 9.893, 6.571], [5.196, 6.613, 14.173], [1.077, 5.171, 11.262], [10.233, 9.03, 10.464], [0.985, 2.749, 5.352], [1.237, 5.369, 5.478], [8.127, 2.126, 10.397], [6.233, 7.219, 6.098], [6.572, 4.59, 6.038], [0.334, 4.105, 6.049], [3.723, -0.132, 12.46], [2.078, 9.023, 19.826], [2.441, 8.063, 22.851], [0.678, 3.13, 24.666], [4.19, 6.95, 23.137], [5.935, 5.543, 22.652], [0.697, 1.259, 20.914], [2.246, 1.476, 18.733], [7.694, 0.323, 24.602], [5.956, 0.756, 20.247], [4.186, 3.134, 24.664], [0.684, 0.321, 24.608], [4.183, 1.699, 23.139], [4.592, 2.288, 16.496], [0.69, 6.947, 23.144], [9.306, 5.206, 20.463], [7.681, 3.133, 24.662], [7.462, 4.448, 20.352], [0.708, 2.897, 17.274], [9.365, 6.538, 18.974], [4.15, 1.563, 21.068], [9.432, 4.282, 24.239], [9.635, 1.19, 18.892], [5.969, 5.652, 20.594], [2.428, 0.286, 22.654], [9.19, 0.235, 20.58], [5.763, 3.829, 14.693], [2.428, 1.917, 16.562], [2.431, 4.282, 24.239], [2.627, 0.391, 20.456], [5.933, 2.814, 22.844], [0.621, 7.755, 19.058], [4.182, 5.574, 24.605], [0.679, 1.696, 23.137], [4.196, 8.382, 24.666], [7.867, 8.004, 19.357], [1.031, 3.943, 20.332], [5.934, 4.284, 24.233], [7.689, 8.382, 24.664], [5.94, 8.066, 22.842], [3.947, 8.042, 19.352], [0.726, 6.54, 20.933], [9.432, 5.542, 22.658], [2.475, 5.353, 20.497], [8.988, 0.004, 16.234], [9.442, 9.535, 24.235], [9.443, 8.064, 22.85], [6.969, 4.147, 17.108], [2.138, 3.464, 15.202], [5.828, 9.012, 15.52], [0.694, 8.379, 24.671], [4.449, 4.65, 19.72], [5.21, 3.657, 17.944], [9.094, 4.184, 16.883], [7.685, 1.698, 23.133], [5.942, 9.532, 24.234], [7.804, 6.807, 21.056], [4.441, 9.824, 20.033], [5.937, 0.29, 22.652], [7.68, 5.575, 24.611], [7.689, 6.95, 23.138], [4.186, 0.323, 24.607], [2.431, 2.81, 22.854], [9.438, 0.289, 22.647], [2.426, 5.538, 22.656], [5.91, 7.249, 19.302], [3.891, 8.432, 17.403], [4.024, 6.784, 21.055], [7.397, 9.706, 20.27], [0.684, 5.571, 24.616], [2.441, 9.532, 24.239], [7.707, 1.551, 21.056], [9.432, 2.817, 22.845], [5.544, 0.101, 10.932], [8.375, 5.712, 15.796], [8.357, 1.677, 14.381], [5.192, 2.12, 14.782], [2.903, 6.388, 15.718], [4.514, 1.688, 11.185], [2.012, 4.91, 16.37], [9.484, 3.838, 18.894], [0.459, 2.477, 19.1], [6.357, 0.104, 18.034], [2.675, 3.484, 11.701], [7.128, 9.893, 16.603], [3.223, 8.873, 14.539], [6.653, 5.442, 15.21], [9.735, 8.904, 19.983], [5.698, 5.576, 11.715], [1.204, 0.389, 16.2], [9.066, 2.788, 15.484], [0.285, 8.719, 17.377], [5.765, 2.304, 19.085], [9.281, 0.491, 13.47], [0.29, 5.405, 16.779], [6.736, 1.12, 15.006], [4.344, 7.765, 15.753], [2.379, 6.565, 18.891], [7.789, 8.372, 17.394], [3.086, 3.99, 17.623]]}, "run_times": ["melt and quench of 2 cells with the learned potential PET-MAD, 64 runs (171 atoms): 3,231 to 6,951 s each on 4 vCPUs (AMD EPYC).", "r²SCAN relaxation, 127 runs (171 atoms): 97 to 907 s each on 16 vCPUs (AMD EPYC, Intel Xeon).", "HSE06 single point, 4 runs (171 atoms): 388 to 1,281 s each on 16 vCPUs (AMD EPYC, Intel Xeon)."]}